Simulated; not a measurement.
{"formula": "LaAu2(SO4)4", "space_group": "C2/m", "property": "lattice thermal conductivity", "of": {"temperature_K": 600}, "method": {"name": "the phonons' Boltzmann equation with three-phonon, four-phonon and isotope scattering but none by spins, and wave-like tunnelling between branches, on forces from r²SCAN", "program": "The DFT code, phono3py 4.13 and FourPhonon 1.3, with our own scripts for the force constants", "known_error": "In our test of r²SCAN near 300 K on 7 crystals with such strongly damped phonons, it was typically a factor of 1.4 from the measured value, and mostly too low. None of those was a metal or a magnet, or held hydrogen."}, "notes": ["The crystal is taken as perfectly ordered, and any mixing of its elements on one kind of site, as in a solid solution, would usually lower the conductivity, and greatly if their masses differ widely.", "The conductivity is a mean over directions, for the perfect lattice as it is at 0 K, whether or not that survives to this temperature.", "The force constants were fitted to the forces in 66 randomly displaced supercells, with Born charges found by perturbation theory with PBEsol+U, on the crystal as relaxed in that, with a U of 2.5 eV on Au.", "The forces are those of the ferromagnetic state that was calculated, at 0 K. Heat that the spins carry is left out, and so is their scattering of phonons. That scattering would lower the lattice's part, above all where the spins are disordered. In our test at 300 K, MnF₂, MnO and MnTe, and NiO and Fe₂O₃ with a U, came out at 0.7 to 1.4 times their measured conductivities, but Cr₂O₃ at 3.4 times.", "The strongest bonds set the cubic forces' share, which says little of a loosely held atom.", "The carriers' medians are weighted by the heat that each mode carries, and that of the free path needn't be the product of the other two. These medians follow whichever modes still carry the heat, so more scattering can raise them.", "The carriers' speed along a direction is only its part that way, and the figures that name no direction are of the mean.", "Branches are counted from the lowest at each wavevector.", "The phonons' mesh has 250 wavevectors, and a listed mode's share of the heat is that of all its equivalent wavevectors together. The modes nearest Γ also stand for the longer waves that the mesh misses, so their shares, and those of the lowest frequencies, depend on the mesh. The four-phonon rates are sampled at random, so the lifetime and share of a mode that is scattered mostly that way can be far off.", "Tunnelling between branches is in the conductivity, and is left out of the shares of the heat and of the medians.", "An element's sites are numbered in the order in which the structure lists them.", "The heat capacity and the diffusivity too are the vibrations' alone.", "Wavevectors q are in the reciprocal axes of the conventional cell.", "The values leave out spin–orbit coupling.", "The remaining notes are on the crystal's structure and ground state.", "r²SCAN can choose the wrong magnetic order, or give one to a crystal that really has none."], "caution": "Some of these results are doubtful; see the notes after them.", "structure": {"cell": {"a": 9.143, "b": 9.056, "c": 8.73, "beta": 108.98}, "sites": [["La", "2a", 0, 0, 0], ["Au", "2c", 0, 0, 0.5], ["Au", "2d", 0, 0.5, 0.5], ["S", "8j", 0.1683, 0.2519, 0.736], ["O", "8j", 0.0246, 0.3502, 0.675], ["O", "8j", 0.1397, 0.1632, 0.8626], ["O", "8j", 0.1795, 0.1589, 0.6001], ["O", "8j", 0.1934, 0.1572, 0.207]], "relaxed_in": "r²SCAN", "starting_structure": "a guess, made by putting other elements into another crystal's structure, and relaxing or resizing it with learned potentials"}, "values": {"conductivity_W_per_m_K": 1.2, "conductivity_by_axis_W_per_m_K": {"a": 0.87, "b": 1.7, "c": 0.82}, "principal_conductivities_W_per_m_K": [0.65, 1.2, 1.7], "isotopically_pure_conductivity_W_per_m_K": 1.2, "conductivity_in_100_nm_grains_W_per_m_K": 1.1, "conductivity_by_axis_within_one_100_nm_grain_W_per_m_K": {"a": 0.76, "b": 1.6, "c": 0.75}, "frequency_below_which_heat_is_carried_in_100_nm_grains_cm-1": {"50%": 45, "90%": 431}, "percent_of_heat_by_the_lowest_three_branches_in_100_nm_grains": 63, "lattice_thermal_diffusivity_mm2_per_s": 0.5, "isochoric_heat_capacity_MJ_per_m3_K": 2.39, "heat_carriers": {"median_free_path_nm": 7.7, "median_speed_km_per_s": 2.2, "median_lifetime_ps": 3.5, "percent_of_heat_capacity_that_carries_half_the_heat": 0.74}, "heat_carriers_along_the_best_direction": {"median_speed_km_per_s": 1.6, "median_lifetime_ps": 2.5, "percent_of_heat_capacity_that_carries_half_the_heat": 0.81}, "heat_carriers_along_the_worst_direction": {"median_speed_km_per_s": 1.3, "median_lifetime_ps": 4.2, "percent_of_heat_capacity_that_carries_half_the_heat": 0.3}, "frequency_below_which_heat_is_carried_cm-1": {"50%": 42, "90%": 401}, "percent_of_heat_by_frequency_cm-1": {"0 to 100": 79, "100 to 200": 8, "200 to 300": 2, "300 to 400": 1, "400 to 500": 1, "500 to 600": 4, "over 600": 4}, "percent_of_heat_by_branch": {"1": 19, "2": 24, "3": 26, "4": 4, "5": 2, "6": 2, "7 to 69": 24}, "modes_that_carry_the_most_heat": [{"branch": 3, "at": "q = (0, 1/5, 0)", "equivalent_wavevectors": 2, "frequency_cm-1": 37, "speed_km_per_s": 4.6, "lifetime_ps": 8.4, "percent_of_heat": 3.9}, {"branch": 3, "at": "q = (1/5, 0, 0)", "equivalent_wavevectors": 2, "frequency_cm-1": 33, "speed_km_per_s": 4.0, "lifetime_ps": 11, "percent_of_heat": 3.8}, {"branch": 3, "at": "q = (1/5, 1/5, −1/5)", "equivalent_wavevectors": 4, "frequency_cm-1": 42, "speed_km_per_s": 4.1, "lifetime_ps": 4.8, "percent_of_heat": 3.1}, {"branch": 3, "at": "q = (1/5, 0, −1/5)", "equivalent_wavevectors": 2, "frequency_cm-1": 24, "speed_km_per_s": 2.8, "lifetime_ps": 16, "percent_of_heat": 3.1}, {"branch": 2, "at": "q = (1/5, 1/5, 0)", "equivalent_wavevectors": 4, "frequency_cm-1": 27, "speed_km_per_s": 2.4, "lifetime_ps": 13, "percent_of_heat": 3.1}, {"branch": 2, "at": "q = (1/5, 0, 0)", "equivalent_wavevectors": 2, "frequency_cm-1": 19, "speed_km_per_s": 2.6, "lifetime_ps": 17, "percent_of_heat": 2.6}, {"branch": 1, "at": "q = (0, 1/5, 1/5)", "equivalent_wavevectors": 4, "frequency_cm-1": 21, "speed_km_per_s": 2.4, "lifetime_ps": 8.9, "percent_of_heat": 2.0}, {"branch": 2, "at": "q = (0, 1/5, 1/5)", "equivalent_wavevectors": 4, "frequency_cm-1": 26, "speed_km_per_s": 2.3, "lifetime_ps": 8.6, "percent_of_heat": 1.8}], "heat_capacity_weighted_anharmonic_linewidth_percent_of_frequency": 5.8, "that_linewidth_without_four_phonon_scattering_percent": 3.0, "cubic_forces_at_classical_thermal_displacements_percent_of_harmonic": 18, "four_phonon_percent_of_heat_carrying_phonons_scattering": 29, "tunnelling_percent_of_conductivity": 35}, "ground_state": {"method": "r²SCAN", "program": "dft", "energy_above_hull_meV_per_atom": 3, "magnetic_order": "ferromagnetic", "kind_of_order_is_decided_in_this_method": false}, "notes_on_the_results": {"notes": ["Those differ slightly, which adds to the error of any difference between the runs, and can by itself fail a check.", "The direction of the lowest principal value lies 32° from c.", "The conductivity would be 35% higher without four-phonon scattering, and unchanged in the relaxation-time approximation.", "Our own correction for the longest sound waves, which phono3py's mesh samples poorly, gives 11% of the conductivity.", "The grains' walls are taken to scatter every phonon. The conductivity in grains includes 0.41 W/(m K) of tunnelling, which was calculated again with the walls' scattering added to the modes' widths. The values by axis within one grain include tunnelling.", "Tunnelling isn't calculated again for the mean values without four-phonon scattering and with one isotope of each element, but is held at 0.41 W/(m K).", "By the fitted force constants, the lowest optical mode at Γ is 73 cm⁻¹, with 79% of its kinetic energy on Au (68% on Au1 and 11% on Au2) and 12% on O; and the lowest mode of the waves that double the cell, at q = (0, 0, 1/2), is 27 cm⁻¹, moving the atoms mostly along a, with 45% of its kinetic energy on O (17% on O4 and 16% on O2), 35% on La and 21% on S. Under 40 cm⁻¹ the fit can be off by tens of cm⁻¹, and can hide a weak instability. A mode can be low because its atoms are heavy, so these shares needn't show which atom is held most loosely.", "At 600 K its phonons are strongly damped. Heat then also shifts their frequencies, which is left out, and can change the value by a third or more.", "A separate calculation of its harmonic spectrum, by frozen waves, found no imaginary mode at its own wavevectors.", "The remaining notes are on the crystal's structure and ground state.", "The magnetic order is undecided, since the lowest states are too close to rank with confidence.", "The gap depends on the order: in r²SCAN and on the same k-points, another state, with opposed spins and no net moment, has a gap that is 0.05 eV wider.", "Without a U, the gap in r²SCAN of a compound with moments on an open d shell can be several times too narrow."]}, "run_times": {"this_property": ["Drawing of randomly displaced supercells: 2 s on 4 vCPUs (AMD EPYC).", "r²SCAN single point, 72 runs (spin-polarised): from 16 s (69 atoms, 6 k-points) to 1.9 min (115 atoms, 2×2×2 k-mesh) on 16 vCPUs (AMD EPYC), summing to 52 min.", "r²SCAN single point, 2 runs (spin-polarised): 2.5 min (92 atoms, 6 k-points) and 4.4 min (115 atoms, 3 k-points) on 16 vCPUs (AMD EPYC).", "PBEsol+U single point, 4 runs (23 atoms, spin-polarised): from 11 s (18 k-points, light settings) to 22 s (32 k-points) on 4 vCPUs (AMD EPYC), summing to 64 s.", "PBEsol+U single point, 2 runs (23 atoms, spin-polarised): 15 s (128 k-points) and 16 s (147 k-points) on 16 vCPUs (AMD EPYC).", "PBEsol+U search for the lowest filling of the orbitals, 2 runs (23 atoms, 9 k-points, spin-polarised, light settings): 9 to 10 s each on 4 vCPUs (AMD EPYC).", "PBEsol+U relaxation (23 atoms, 64 k-points, spin-polarised, 10 steps): 33 s on 16 vCPUs (AMD EPYC).", "PBEsol+U single point with band energies, 3 runs (23 atoms, 147 k-points, spin-polarised): from 14 s (bands at 15 k-points) to 33 s (bands at 120 k-points) on 16 vCPUs (AMD EPYC), summing to 73 s.", "PBEsol+U DFPT permittivity and Born charges with their ground state (23 atoms, 75 k-points, further k-points of its own for the field's response, spin-polarised): 82 s on 16 vCPUs (AMD EPYC).", "phono3py and FourPhonon, phonon Boltzmann transport with three-phonon scattering and randomly sampled four-phonon processes, after a fit of force constants to given forces (23 atoms, 250 three-phonon q-points): 4.5 min on 16 vCPUs (AMD EPYC).", "Together these used 18 vCPU-hours."]}}